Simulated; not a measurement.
{"series": "Ions by the loss of NiPr2 from Ga(NiPr2)X2, in the gas", "what_changes": "the ligand X", "about": "These values are gathered from the members' own records, and the series may have further members that aren't given here. A pair of members is compared in the methods that have both. The methods disagree on it if two put it in opposite orders, each by more than any stated margin, and it's otherwise too close to tell if one is within that margin. Signs are counted likewise. A percentage is null where the mean size is within the margin. Agreement between methods doesn't show that they're right.", "quantities": [{"quantity": "the threshold at 0 K of dissociative attachment, with the electron on what is lost, in eV", "methods_and_checks": ["A threshold is the least energy that an electron has to bring for the parts at rest, with no barrier or resonance calculated, and a negative one means that the step gives out energy. Single points in PySCF, in a triple-zeta basis with diffuse functions (quadruple zeta for CCSD(T)), on ωB97X-D3(BJ) structures, with a shared spin–orbit shift and, unless the value is vertical, zero-point energy. A member may never have been made. Each ion has the lowest form that any start reached. Other isomers weren't searched for, and may lie lower. Thresholds of attachment aren't checked against measurements."], "members": [{"member": "e⁻ + GaH2(NiPr2) → GaH2 + NiPr2⁻ (X = H)", "ωB97M-V": 2.62, "PBE0-D3(BJ)": 2.6, "r²SCAN-D4": 2.49, "B2GP-PLYP-D3(BJ)": 2.75}, {"member": "e⁻ + GaMe2(NiPr2) → GaMe2 + NiPr2⁻ (X = Me)", "ωB97M-V": 2.61, "PBE0-D3(BJ)": 2.56, "r²SCAN-D4": 2.43, "B2GP-PLYP-D3(BJ)": 2.7}, {"member": "e⁻ + GaCl2(NiPr2) → GaCl2 + NiPr2⁻ (X = Cl)", "ωB97M-V": 2.4, "PBE0-D3(BJ)": 2.36, "r²SCAN-D4": 2.22, "B2GP-PLYP-D3(BJ)": 2.53}], "agreement": {"margin": 0.05, "all methods": {"on_each_member's_sign": {"agree": 3, "disagree": 0}, "on_each_pair's_order": {"agree": 2, "disagree": 0, "too_close_to_tell": 1}}, "PBE0-D3(BJ) against ωB97M-V": {"on_each_member's_sign": {"agree": 3, "disagree": 0}, "on_each_pair's_order": {"agree": 2, "disagree": 0, "too_close_to_tell": 1}, "mean_difference": -0.0367, "mean_absolute_difference_as_percent_of_the_mean_size": 1.4, "mean_absolute_difference_in_changes_between_members_as_percent_of_their_mean_size": 13.6}, "r²SCAN-D4 against ωB97M-V": {"on_each_member's_sign": {"agree": 3, "disagree": 0}, "on_each_pair's_order": {"agree": 2, "disagree": 0, "too_close_to_tell": 1}, "mean_difference": -0.163, "mean_absolute_difference_as_percent_of_the_mean_size": 6.4, "mean_absolute_difference_in_changes_between_members_as_percent_of_their_mean_size": 22.7}, "B2GP-PLYP-D3(BJ) against ωB97M-V": {"on_each_member's_sign": {"agree": 3, "disagree": 0}, "on_each_pair's_order": {"agree": 2, "disagree": 0, "too_close_to_tell": 1}, "mean_difference": 0.117, "mean_absolute_difference_as_percent_of_the_mean_size": 4.6, "mean_absolute_difference_in_changes_between_members_as_percent_of_their_mean_size": 18.2}}}, {"quantity": "the threshold at 0 K of dissociative ionisation, in eV", "methods_and_checks": ["A threshold is the least energy that an electron has to bring for the parts at rest, with no barrier or resonance calculated, and a negative one means that the step gives out energy. Single points in PySCF, in a triple-zeta basis with diffuse functions (quadruple zeta for CCSD(T)), on ωB97X-D3(BJ) structures, with a shared spin–orbit shift and, unless the value is vertical, zero-point energy. A member may never have been made. Each ion has the lowest form that any start reached. Other isomers weren't searched for, and may lie lower. The check that follows covers only the members that are marked as within it. On 16 measured thresholds of dissociative ionisation (of halomethanes, three hydrides and three carbonyls), ωB97M-V is off by a mean of 0.25 eV (2.1%), which passes the limit of 3% that was set beforehand, as do its trends."], "members": [{"member": "e⁻ + GaH2(NiPr2) → GaH2⁺ + NiPr2 + 2 e⁻ (X = H)", "ωB97M-V": 10.32, "PBE0-D3(BJ)": 10.28, "r²SCAN-D4": 10.31, "B2GP-PLYP-D3(BJ)": 10.44}, {"member": "e⁻ + GaMe2(NiPr2) → GaMe2⁺ + NiPr2 + 2 e⁻ (X = Me)", "ωB97M-V": 9.23, "PBE0-D3(BJ)": 9.1, "r²SCAN-D4": 9.09, "B2GP-PLYP-D3(BJ)": 9.31}, {"member": "e⁻ + GaCl2(NiPr2) → GaCl2⁺ + NiPr2 + 2 e⁻ (X = Cl)", "ωB97M-V": 11.26, "PBE0-D3(BJ)": 11.18, "r²SCAN-D4": 11.15, "B2GP-PLYP-D3(BJ)": 11.37}], "agreement": {"margin": 0.05, "all methods": {"on_each_member's_sign": {"agree": 3, "disagree": 0}, "on_each_pair's_order": {"agree": 3, "disagree": 0}}, "PBE0-D3(BJ) against ωB97M-V": {"on_each_member's_sign": {"agree": 3, "disagree": 0}, "on_each_pair's_order": {"agree": 3, "disagree": 0}, "mean_difference": -0.0833, "mean_absolute_difference_as_percent_of_the_mean_size": 0.8, "mean_absolute_difference_in_changes_between_members_as_percent_of_their_mean_size": 4.4}, "r²SCAN-D4 against ωB97M-V": {"on_each_member's_sign": {"agree": 3, "disagree": 0}, "on_each_pair's_order": {"agree": 3, "disagree": 0}, "mean_difference": -0.0867, "mean_absolute_difference_as_percent_of_the_mean_size": 0.8, "mean_absolute_difference_in_changes_between_members_as_percent_of_their_mean_size": 6.4}, "B2GP-PLYP-D3(BJ) against ωB97M-V": {"on_each_member's_sign": {"agree": 3, "disagree": 0}, "on_each_pair's_order": {"agree": 3, "disagree": 0}, "mean_difference": 0.103, "mean_absolute_difference_as_percent_of_the_mean_size": 1.0, "mean_absolute_difference_in_changes_between_members_as_percent_of_their_mean_size": 2.0}}}, {"quantity": "the threshold at 0 K of dissociative attachment, with the electron on what remains, in eV", "methods_and_checks": ["A threshold is the least energy that an electron has to bring for the parts at rest, with no barrier or resonance calculated, and a negative one means that the step gives out energy. Single points in PySCF, in a triple-zeta basis with diffuse functions (quadruple zeta for CCSD(T)), on ωB97X-D3(BJ) structures, with a shared spin–orbit shift and, unless the value is vertical, zero-point energy. A member may never have been made. Each ion has the lowest form that any start reached. Other isomers weren't searched for, and may lie lower. Thresholds of attachment aren't checked against measurements."], "members": [{"member": "e⁻ + GaH2(NiPr2) → GaH2⁻ + NiPr2 (X = H)", "ωB97M-V": 2.18, "PBE0-D3(BJ)": 2.11, "r²SCAN-D4": 2.04, "B2GP-PLYP-D3(BJ)": 2.41}, {"member": "e⁻ + GaMe2(NiPr2) → GaMe2⁻ + NiPr2 (X = Me)", "ωB97M-V": 2.37, "PBE0-D3(BJ)": 2.3, "r²SCAN-D4": 2.2, "B2GP-PLYP-D3(BJ)": 2.5}, {"member": "e⁻ + GaCl2(NiPr2) → GaCl2⁻ + NiPr2 (X = Cl)", "ωB97M-V": 0.03, "PBE0-D3(BJ)": 0.02, "r²SCAN-D4": -0.07, "B2GP-PLYP-D3(BJ)": 0.24}], "agreement": {"margin": 0.05, "all methods": {"on_each_member's_sign": {"agree": 2, "disagree": 1}, "on_each_pair's_order": {"agree": 3, "disagree": 0}}, "PBE0-D3(BJ) against ωB97M-V": {"on_each_member's_sign": {"agree": 2, "disagree": 0, "too_close_to_tell": 1}, "on_each_pair's_order": {"agree": 3, "disagree": 0}, "mean_difference": -0.05, "mean_absolute_difference_as_percent_of_the_mean_size": 3.3, "mean_absolute_difference_in_changes_between_members_as_percent_of_their_mean_size": 2.6}, "r²SCAN-D4 against ωB97M-V": {"on_each_member's_sign": {"agree": 2, "disagree": 0, "too_close_to_tell": 1}, "on_each_pair's_order": {"agree": 3, "disagree": 0}, "mean_difference": -0.137, "mean_absolute_difference_as_percent_of_the_mean_size": 9.0, "mean_absolute_difference_in_changes_between_members_as_percent_of_their_mean_size": 3.0}, "B2GP-PLYP-D3(BJ) against ωB97M-V": {"on_each_member's_sign": {"agree": 2, "disagree": 0, "too_close_to_tell": 1}, "on_each_pair's_order": {"agree": 3, "disagree": 0}, "mean_difference": 0.19, "mean_absolute_difference_as_percent_of_the_mean_size": 12.4, "mean_absolute_difference_in_changes_between_members_as_percent_of_their_mean_size": 4.3}}}]}